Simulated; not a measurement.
{"reaction": "SiH3(iPr) → SiH2 + C3H8", "what": "Reductive elimination of H–iPr from isopropylsilane, in the gas", "ligands": {"iPr": "isopropyl"}, "about": "Each species is calculated as one uncharged molecule in vacuum, in its lowest form found, whatever its form in a real solid, liquid or vapour. Molecules are chosen to fill series, and some have never been made.", "series": ["Reductive elimination of H–iPr from MH3(iPr), in the gas", "Reductive elimination of H–X from SiH3X, in the gas"], "method": {"program": "The DFT code, in Gaussian basis sets, with all electrons and scalar relativity (X2C).", "structures": "Shapes, conformers and spins were searched with the learned potential OrbMol-v2. The lowest few of each spin were then relaxed in PBE0-D3(BJ), which also gave the harmonic vibrations. That used x2c-TZVPPall on C and H, and the energies' basis on other atoms.", "energies": "Single points on those structures, each with a search for lower electronic states, in x2c-TZVPPall (quadruple zeta from K on) with added diffuse functions, and with no counterpoise correction. Open shells are unrestricted, and so is a singlet where that lowers it. Each species has the spin that is lowest in ωB97M-V, which is the main method. ωB97M(2) is a double hybrid.", "CCSD(T)": "On restricted Hartree–Fock orbitals, in x2c-TZVPPall, plus MP2's change on going to x2c-QZVPPall with added diffuse functions. Hf to Hg instead have cc-pwCVTZ-PP and cc-pwCVQZ-PP, with core potentials. The valence is correlated, with any shells just under it, and the rest is frozen. It isn't extrapolated to a complete basis.", "thermal_terms": "An ideal gas at 1 bar, of rigid rotors with PBE0-D3(BJ)'s unscaled harmonic vibrations. The entropy of modes under about 100 cm⁻¹ is damped by Grimme's formula. Only one conformer counts, so entropies and free energies of floppy molecules are rough. All the methods share these terms, and the spin–orbit shift.", "charges_and_bond_orders": "Intrinsic charges and spin populations come from the DFT code's own form of intrinsic atomic orbitals, and bond orders are Wiberg–Mayer indices in similar orbitals.", "spin_orbit_coupling": "Only degenerate radicals' first-order lowering is counted, from their PBE0 orbitals, or for a free atom from the DFT code's built-in PBE atom."}, "check_against_measurements": "On 16 measured enthalpies of reductive elimination (of H2, CH4, SiH4 or a halogen, mostly from groups 13 and 14), ωB97M-V is off by a mean of 11 kJ/mol (3.7%), and passes the marks that were set beforehand. Its changes between like molecules are 14% off, and 16 of the 16 clear ones have the right sign. The other methods' mean errors are PBE0-D3(BJ) 2.6% on 17, r²SCAN-D4 5.1% on 17, ωB97M(2) 2.3%, CCSD(T) 2.1% on 17. Cases that the two ωB97M functionals were probably fitted to don't count for those.", "check_of_the_search": "Of 139 random reactions that were searched again, with 2.5 times the effort and other random starts, 0 of 263 species and 2 of 32 saddles came out over 4 kJ/mol lower. The largest fall in a barrier was 41 kJ/mol (13%). The reaction enthalpies moved by a mean of 0.1 kJ/mol (0.04%). That leaves out 1 whose repeat hadn't ended.", "products_less_reactants": {"enthalpy_at_298_K_kJ_per_mol": {"ωB97M-V": 214.8, "PBE0-D3(BJ)": 229.7, "r²SCAN-D4": 235.5, "ωB97M(2)": 219.1, "CCSD(T)": 215.6}, "agreement": "The 5 values agree on its sign. They span 21 kJ/mol, or 10% of ωB97M-V's.", "its_parts_kJ_per_mol": {"ωB97M-V electronic energy": 218.3, "spin–orbit shift": 0.0, "PBE0-D3(BJ) zero-point energy": -7.7, "heating to 298 K": 4.3}, "PBE0-D3(BJ)_entropy_at_298_K_J_per_mol_K": 149, "ωB97M-V_Gibbs_energy_at_1_bar_kJ_per_mol": {"298 K": 170, "500 K": 140, "700 K": 111}, "D3(BJ)_dispersion's_part_of_PBE0's_value_kJ_per_mol": 9.4}, "barrier": {"path": "One step, in the reactant's spin, in which a hydrogen moves from the centre to the ligand, which leaves. No other mechanism was searched, and one may be faster.", "search": "It's the lowest found in 16 tries with the learned potential OrbMol-v2, refined in PBE0-D3(BJ). Only the potential's own saddle, which lies close by, was followed downhill to both sides.", "check_against_measurements": "A check on 9 measured activation energies (of β-hydride elimination from alkyls of B, Al and Ga, and of the decay of SiH4, Si2H6 and GeH4) missed its marks, as only 5 gave a saddle in PBE0. With ωB97M-V added for such saddles, 9 of the same cases give one, and ωB97M-V is off by a mean of 10 kJ/mol (6.3%), and most on Si2H6, whose saddle lies under its products. Its changes between like molecules are 83% off, and too few are clear for a verdict.", "from_the_separate_reactants_to_the_saddle_without_tunnelling": {"enthalpy_at_298_K_kJ_per_mol": {"ωB97M-V": 284.3, "PBE0-D3(BJ)": 268.7, "r²SCAN-D4": 260.3, "ωB97M(2)": 287.1, "CCSD(T)": 277.0}, "agreement": "The 5 values agree on its sign. They span 27 kJ/mol, or 9% of ωB97M-V's.", "its_parts_kJ_per_mol": {"ωB97M-V electronic energy": 290.8, "spin–orbit shift": 0.0, "PBE0-D3(BJ) zero-point energy": -6.9, "heating to 298 K": 0.4}, "PBE0-D3(BJ)_entropy_at_298_K_J_per_mol_K": 4, "ωB97M-V_Gibbs_energy_at_1_bar_kJ_per_mol": {"298 K": 283, "500 K": 282, "700 K": 282}, "D3(BJ)_dispersion's_part_of_PBE0's_value_kJ_per_mol": -0.3}, "saddle_in_PBE0-D3(BJ)": {"imaginary_wavenumber_cm⁻¹": 1137, "breaking": [{"bond": "Si–H", "length_Å": 1.491, "order": 0.74}, {"bond": "Si–C", "length_Å": 2.298, "order": 0.73}], "forming": [{"bond": "C–H", "length_Å": 1.593, "order": 0.22}], "moving_hydrogen's_intrinsic_charge_e": 0.04, "centre's_intrinsic_charge_e": 0.17, "atoms_Å": "Si 0.000 0.000 0.000; H 0.355 1.416 0.283; H 1.030 -0.935 0.538; H -0.159 -0.161 -1.470; C 2.539 -1.708 -0.958; C 2.245 -0.371 -0.325; C 3.080 -0.049 0.889; H 3.582 -1.746 -1.291; H 2.392 -2.531 -0.253; H 1.904 -1.893 -1.825; H 2.294 0.430 -1.058; H 2.957 -0.798 1.676; H 4.142 -0.030 0.621; H 2.824 0.924 1.310"}}, "rates": {"method": "Transition-state theory for this one path, with no tunnelling or recrossing. It's capped where the step or its reverse would outrun the collisions of hard spheres 5 Å across. It's the forward rate alone, in the high-pressure limit, so a small molecule at a reactor's pressure can be far slower, and a surface far faster. The rates aren't checked against measurements, and an error of 10 kJ/mol changes one 8-fold at 300 °C. The methods share their entropies, whose error can be tenfold too, and isn't in the spread.", "200 °C": {"log10_of_the_rate_per_s": {"ωB97M-V": -18.2, "PBE0-D3(BJ)": -16.5, "r²SCAN-D4": -15.5, "ωB97M(2)": -18.5, "CCSD(T)": -17.4}, "spread_across_methods_in_powers_of_ten": 3.0, "in_ωB97M-V": {"set_by": "the saddle", "ΔH_kJ_per_mol": 284, "log10_of_the_prefactor_of_exp(−ΔH/RT)_per_s": 13.2}}, "300 °C": {"log10_of_the_rate_per_s": {"ωB97M-V": -12.6, "PBE0-D3(BJ)": -11.2, "r²SCAN-D4": -10.5, "ωB97M(2)": -12.9, "CCSD(T)": -12.0}, "spread_across_methods_in_powers_of_ten": 2.4, "in_ωB97M-V": {"set_by": "the saddle", "ΔH_kJ_per_mol": 284, "log10_of_the_prefactor_of_exp(−ΔH/RT)_per_s": 13.2}}, "400 °C": {"log10_of_the_rate_per_s": {"ωB97M-V": -8.7, "PBE0-D3(BJ)": -7.5, "r²SCAN-D4": -6.9, "ωB97M(2)": -9.0, "CCSD(T)": -8.2}, "spread_across_methods_in_powers_of_ten": 2.1, "in_ωB97M-V": {"set_by": "the saddle", "ΔH_kJ_per_mol": 283, "log10_of_the_prefactor_of_exp(−ΔH/RT)_per_s": 13.3}}}, "species": [{"species": "SiH3(iPr)", "name": "isopropylsilane", "formula": "C3H10Si", "spin": "singlet", "starts_relaxed": {"by the learned potential": 16, "by DFT, until clearly higher": 1}, "in_PBE0-D3(BJ)": {"bonds_to_the_centre": [{"ligand": "H", "count": 3, "distances_Å": {"Si–H": 1.488}, "bond_order": 0.96, "relaxed_force_constant_N_per_m": 278, "ligand's_intrinsic_charge_e": -0.12}, {"ligand": "iPr", "count": 1, "distances_Å": {"Si–C": 1.883}, "bond_order": 0.91, "relaxed_force_constant_N_per_m": 271, "ligand's_intrinsic_charge_e": -0.24}], "angles_degrees": {"C–Si–H": [110, 111], "H–Si–H": [108, 109]}, "centre's_charge_e": {"intrinsic": 0.62, "Bader": 2.7}, "dipole_moment_D": 0.9, "highest_filled_level_eV": -8.12, "orbital_gap_eV": 7.92, "zero_point_energy_kJ_per_mol": 309.8, "entropy_at_298_K_J_per_mol_K": 327, "strongest_harmonic_infrared_bands_[cm⁻¹,km/mol]": [[922, 213], [944, 76], [2205, 320], [3030, 71], [3097, 53]], "atoms_Å": "Si 0.000 0.000 0.000; H -0.231 1.382 0.502; H -0.547 -0.960 1.000; H -0.749 -0.174 -1.275; C 2.074 -1.724 -0.810; C 1.837 -0.324 -0.252; C 2.614 -0.102 1.043; H 3.140 -1.902 -0.980; H 1.725 -2.490 -0.111; H 1.555 -1.882 -1.758; H 2.179 0.409 -0.993; H 2.288 -0.798 1.821; H 3.685 -0.265 0.888; H 2.485 0.911 1.430"}}, {"species": "SiH2", "name": "silylene", "formula": "H2Si", "spin": "singlet", "spins_tried": ["singlet", "triplet"], "starts_relaxed": {"by the learned potential": 14, "by DFT, until clearly higher": 6}, "in_PBE0-D3(BJ)": {"bonds_to_the_centre": [{"ligand": "H", "count": 2, "distances_Å": {"Si–H": 1.525}, "bond_order": 0.98, "relaxed_force_constant_N_per_m": 239, "ligand's_intrinsic_charge_e": -0.12}], "angles_degrees": {"H–Si–H": [91]}, "centre's_charge_e": {"intrinsic": 0.23, "Bader": 1.36}, "dipole_moment_D": 0.16, "highest_filled_level_eV": -6.89, "orbital_gap_eV": 3.77, "zero_point_energy_kJ_per_mol": 30.5, "entropy_at_298_K_J_per_mol_K": 208, "strongest_harmonic_infrared_bands_[cm⁻¹,km/mol]": [[1009, 74], [2042, 479]], "atoms_Å": "Si 0.000 0.000 0.000; H -1.239 -0.856 0.246; H 0.580 -1.053 -0.939"}}, {"species": "C3H8", "name": "propane", "formula": "C3H8", "smiles": "CCC", "spin": "singlet"}], "run_times": ["search over shapes, conformers and spins, with the learned potential OrbMol-v2, 3 runs (3 to 14 atoms): 11 to 19 s each on 4 vCPUs (AMD EPYC).", "PBE0-D3(BJ) relaxations and vibrations, in the DFT code, 3 runs (3 to 14 atoms): 12 to 49 s each on 4 vCPUs (AMD EPYC, Intel Xeon).", "single points in four functionals, with PBE0's charges and bond orders, in the DFT code, 4 runs (3 to 14 atoms): 11 to 51 s each on 4 vCPUs (AMD EPYC).", "CCSD(T) in a triple-zeta basis, and MP2 in a quadruple-zeta one, in the DFT code, 2 runs (14 atoms): 29 to 36 s each on 16 vCPUs (AMD EPYC).", "CCSD(T) in a triple-zeta basis, and MP2 in a quadruple-zeta one, in the DFT code (3 atoms): 5 s on 4 vCPUs (AMD EPYC).", "CCSD(T) in a triple-zeta basis, and MP2 in a quadruple-zeta one, in the DFT code (11 atoms): 12 s on 8 vCPUs (AMD EPYC).", "search for the saddle point, with the learned potential OrbMol-v2 (14 atoms): 89 s on 4 vCPUs (AMD EPYC).", "PBE0-D3(BJ) saddle search and vibrations, in the DFT code (14 atoms): 26 s on 4 vCPUs (AMD EPYC)."]}